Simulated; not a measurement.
{"formula": "FrNbS3", "space_group": "Pnma", "property": "relaxed structure and formation energy", "method": {"name": "r²SCAN+rVV10", "program": "dft", "known_error": "On compounds with a large volume per atom in our tests, it missed measured formation enthalpies by 0.06 eV per atom and volumes by 1.7% on average."}, "notes": ["The values with spin–orbit coupling rest on a further run, with no atom moved. All the others leave it out.", "The hull is built from a list of measured and predicted phases of these elements, in the same method. Most of those were relaxed by a learned potential and then loosely by DFT, which in a few left the potential's cell as it was.", "A label such as S1 counts that element's sites, in the structure's order.", "Nearly all the compounds of Fr from which the hull is built are copies of like elements' compounds, so a missing competing phase is likelier than usual.", "Francium has no stable isotope, so this crystal is radioactive.", "The gap in r²SCAN+rVV10 is typically 20 to 30% too narrow, by our tests."], "structure": {"cell": {"a": 6.207, "b": 7.328, "c": 13.148}, "sites": [["Fr", "4c", 0.1964, 0.25, 0.0759], ["Nb", "4c", 0.0416, 0.25, 0.711], ["S", "4c", 0.1957, 0.25, 0.5598], ["S", "8d", 0.2428, 0.0255, 0.8019]], "relaxed_in": "r²SCAN+rVV10", "before_relaxation": {"source": "a guess, made by putting other elements into another crystal's structure, with its cell estimated from like compounds, by learned potentials and a fit to DFT's volumes", "space_group": "P2_1/c", "cell": {"a": 7.48, "b": 13.275, "c": 6.367, "beta": 90.5}, "sites": [["Fr", "4e", 0.2488, 0.0687, 0.2484], ["Nb", "4e", 0.2525, 0.7034, 0.3739], ["S", "4e", 0.0304, 0.7089, 0.6613], ["S", "4e", 0.2522, 0.5467, 0.2486], ["S", "4e", 0.473, 0.7067, 0.6657]]}}, "values": {"formation_energy_eV_per_atom": -1.308, "energy_above_hull_meV_per_atom": 0, "band_gap_eV": 1.3, "gap_is_direct": true, "least_direct_gap_eV": 1.3, "density_g_per_cm3": 4.58, "volume_Å3_per_atom": 29.9, "magnetic_order": "none", "formation_energy_with_spin_orbit_eV_per_atom": -1.309, "band_gap_with_spin_orbit_eV": 1.3, "least_direct_gap_with_spin_orbit_eV": 1.3, "dimensions_of_bonding": 3, "is_polar": false, "nearest_neighbours_Å": {"Nb–S": 2.21, "Fr–S": 3.58}, "neighbours": {"Fr": "12 S at 3.58 to 4.33 Å and 3 Nb (1 at 4.34 and 2 at 4.38 Å) [distorted FrS₁₂ anticuboctahedron]", "Nb": "5 S (1 at 2.21, 2 at 2.39 and 2 at 2.49 Å) [NbS₅ square pyramid]", "S1": "1 Nb at 2.21 Å and 4 Fr (2 at 3.58 and 2 at 3.73 Å)", "S2": "2 Nb at 2.39 and 2.49 Å (84° apart) and 4 Fr at 3.61 to 4.33 Å"}, "shortest_distances_of_other_pairs_Å": {"Nb–Nb": 3.27}, "lowest_mixture_of_other_formulas": [{"formula": "Fr3NbS4", "space_group": "Pnma", "share_of_atoms": 0.533, "formation_energy_eV_per_atom": -1.467, "structure_is_by_analogy": true}, {"formula": "NbS3", "space_group": "P2_1/m", "share_of_atoms": 0.267, "formation_energy_eV_per_atom": -0.973, "structure_is_from": "the Materials Project"}, {"formula": "NbS2", "space_group": "P6_3/mmc", "share_of_atoms": 0.2, "formation_energy_eV_per_atom": -1.225, "structure_is_from": "the Materials Project"}], "energy_above_that_mixture_meV_per_atom": -21}, "notes_on_the_results": {"notes": ["DFT reaches this structure both by itself and after a learned potential has taken the relaxation's first steps. No distortion of lower symmetry was looked for, except any that an order of spins or orbitals brings, so the crystal may be unstable against one.", "The crystal's relaxation began in space group P2_1/c with 20 atoms in the primitive cell, and ended within 0.03 Å of the higher symmetry of space group Pnma.", "Through its 5 S, Nb shares edges with 2 Nb. That count leaves out Fr.", "The formation energy is relative to bcc Fr (a calculated form, as the solid has never been made), bcc Nb and orthorhombic S₈.", "Another structure of this formula, one built by analogy with a form of CsTaS₃, in space group P6_3mc, lies 20 meV per atom above the crystal.", "No moments survive from a start with parallel spins.", "The band gap is direct, at a point near k = (0.06, 0, 0). The valence bands are as high at a point near k = (0.17, 0, 0), to within 0.01 eV. Here k is in the reciprocal axes of the conventional cell."]}, "run_times": {"relaxation_and_ground_state": ["The learned potential PET-MAD, first guess at the structure, which DFT may not use (20 atoms): 12 s on 4 vCPUs (Intel Xeon).", "r²SCAN+rVV10 single point, 2 runs (20 atoms, 18 k-points, spin-polarised): 60 to 70 s each on 16 vCPUs (Intel Xeon).", "r²SCAN+rVV10 single point (20 atoms, 12 k-points): 60 s on 4 vCPUs (Intel Xeon).", "r²SCAN+rVV10 relaxation, 3 runs (20 atoms): from 42 s (64 k-points, 2 steps) to 2.7 min (12 k-points, 10 steps) on 16 vCPUs, summing to 5.5 min.", "r²SCAN+rVV10 single point with band energies, 4 runs (20 atoms, 16 k-points): from 27 s (bands at 17 k-points) to 42 s (bands at 75 k-points) on 16 vCPUs (Intel Xeon), summing to 2.2 min.", "r²SCAN+rVV10+SOC single point with band energies (20 atoms, 12 k-points, bands at 14 k-points): 6.6 min on 16 vCPUs (Intel Xeon).", "Together these used 4.5 vCPU-hours."]}}